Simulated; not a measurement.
{"formula": "NdBi2O4Br", "space_group": "P4/mmm", "property": "dielectric response", "method": {"name": "r²SCAN perturbation theory, at 0 K", "program": "our DFT code", "known_error": "In our tests of r²SCAN on salts of Pb or Bi, without spin–orbit coupling, the static permittivity was typically 17% from the measured one and up to 68% (12 crystals), and no electronic permittivity under 10 was compared with a measurement, but no tested crystal had 4f in the core."}, "notes": ["The indices and the reflectance, at normal incidence, hold well below the gap and above the vibrations, and the polarisability is by Clausius and Mossotti's relation. A single permittivity is a mean over directions, and the single index and the reflectance follow from the mean electronic permittivity. The principal indices are listed lowest first, and the birefringence is their spread.", "Tensors have x along a and y in the plane of a and b, and a Born tensor is that of the atom at its site's listed position, with a row for each direction of the field.", "The listed frequencies are harmonic, at Γ and transverse, with each degenerate set given once. Stability away from Γ wasn't calculated.", "The remaining notes are on the crystal's structure and ground state.", "Nd is calculated as trivalent, with its 4f electrons held in the core, so their moment and levels are left out. Its PAW file is pslibrary's, regenerated with an added f projector that was set by agreement with VASP.", "The gap in r²SCAN is typically 20 to 30% too narrow, by our tests.", "With spin–orbit coupling a gap in r²SCAN is usually too narrow, so it needn't be nearer the real one than the gap without.", "The ground state's values with spin–orbit coupling are our DFT code's without it, plus the changes that VASP finds in r²SCAN, since our DFT code can't add it with our PAW files that hold 4f electrons in the core."], "caution": "The crystal's structure or ground state is in some doubt; see the notes after the results.", "values": {"static_permittivity": 28.8, "electronic_permittivity": 5.46, "ionic_permittivity": 23.3, "refractive_index": 2.34, "principal_refractive_indices": [2.206, 2.398, 2.398], "birefringence": 0.192, "reflectance_below_the_gap": 0.16, "electronic_polarisability_Å3_per_formula_unit": 20.7, "static_permittivity_tensor": [[35.5, 0, 0], [0, 35.5, 0], [0, 0, 15.4]], "electronic_permittivity_tensor": [[5.75, 0, 0], [0, 5.75, 0], [0, 0, 4.87]], "born_charges_e": [{"site": "Nd", "mean": 4.3, "tensor": [[3.79, 0, 0], [0, 3.79, 0], [0, 0, 5.34]]}, {"site": "Bi", "mean": 4.4, "tensor": [[5.23, 0, 0], [0, 5.23, 0], [0, 0, 2.73]]}, {"site": "O", "mean": -2.81, "tensor": [[-3.97, 0, 0], [0, -2.21, 0], [0, 0, -2.25]]}, {"site": "Br", "mean": -1.86, "tensor": [[-1.9, 0, 0], [0, -1.9, 0], [0, 0, -1.8]]}], "infrared_active_frequencies_cm-1": [61, 79, 108, 200, 264, 412, 434], "permittivity_that_each_adds": [10.3, 2.54, 0.96, 0.02, 8.33, 0.95, 0.23], "other_optical_frequencies_cm-1": [56, 118, 269, 309, 407, 448, 524], "highest_polar_longitudinal_frequency_cm-1": 522}, "structure": {"cell": {"a": 3.945, "c": 9.344}, "sites": [["Nd", "1a", 0, 0, 0], ["Bi", "2h", 0.5, 0.5, 0.272], ["O", "4i", 0, 0.5, 0.1571], ["Br", "1b", 0, 0, 0.5]], "relaxed_in": "r²SCAN", "starting_structure": "a measured one from the Crystallography Open Database"}, "ground_state": {"method": "r²SCAN", "program": "our DFT code", "energy_above_hull_meV_per_atom": 0, "magnetic_order_without_4f_moments": "none"}, "notes_on_the_results": {"notes": ["Of the 23.3 that the ions add to the mean permittivity, 10.3 comes from the vibration at 61 cm⁻¹ (kinetic energy 86% Br and 14% Bi), 8.33 from that at 264 cm⁻¹ (87% O) and 2.54 from that at 79 cm⁻¹ (86% Br). The polar vibrations' mean frequency, weighted by what each adds and taken over inverse squares, is 83 cm⁻¹.", "The lowest optical vibration's kinetic energy is 97% Bi, and the highest one's 96% O.", "The structure's symmetry forbids piezoelectricity.", "The remaining notes are on the crystal's structure and ground state.", "The ground state's band edges weren't searched for again with spin–orbit coupling, so its gap with that may be too wide."]}, "run_times": {"this_property": ["Our DFT code, r²SCAN DFPT Γ-point phonons, permittivity and Born charges with their ground state (8 atoms, 100 k-points, 400-point k-mesh for the field's response in a reduced basis, 1,176-point k-mesh for the sum of the electric susceptibility): 61 s on 16 vCPUs (AMD EPYC)."]}}